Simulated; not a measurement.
{"formula": "Mg3In2I8", "space_group": "C2/m", "property": "relaxed structure and formation energy", "method": {"name": "r²SCAN+rVV10", "program": "our DFT code"}, "notes": ["A learned potential took the relaxation's first steps, and DFT finished it. No distortion of lower symmetry was looked for, except any that an order of spins or orbitals brings, so the crystal may be unstable against one.", "The values with spin–orbit coupling rest on a further run, with no atom moved. All the others leave it out. In our tests on six compounds, our DFT code and VASP differed by 0.01 eV per atom on average in the coupling's effect on the formation energy.", "The hull is built from a list of measured and predicted phases of these elements, in the same method. Most of those were relaxed by a learned potential and then loosely by DFT, which in a few left the potential's cell as it was.", "A label such as Mg1 counts that element's sites, in the structure's order.", "The formation energy is relative to hcp Mg, fcc In and solid I₂.", "Our list of phases has no other structure of this formula, so none was compared.", "The gap of a halide in r²SCAN+rVV10 is typically 25 to 35% too narrow, by our tests.", "With spin–orbit coupling a gap in r²SCAN+rVV10 is usually too narrow, so it needn't be nearer the real one than the gap without."], "values": {"formation_energy_eV_per_atom": -0.942, "energy_above_hull_meV_per_atom": 65, "cohesive_energy_eV_per_atom": 2.66, "band_gap_eV": 2.43, "gap_is_direct": false, "least_direct_gap_eV": 2.45, "density_g_per_cm3": 4.36, "volume_Å3_per_atom": 38.6, "magnetic_order": "none", "formation_energy_with_spin_orbit_eV_per_atom": -0.924, "band_gap_with_spin_orbit_eV": 2.31, "least_direct_gap_with_spin_orbit_eV": 2.31, "dimensions_of_bonding": 3, "is_polar": false, "nearest_neighbours_Å": {"Mg–I": 2.87, "In–I": 3.42}, "neighbours": {"Mg1": "6 I (4 at 2.89 and 2 at 2.96 Å) [MgI₆ octahedron, angles 87 to 93°]", "Mg2": "6 I (2 at 2.87, 2 at 2.93 and 2 at 3.01 Å) [MgI₆ octahedron, angles 85 to 95°]", "In": "6 I (2 at 3.42, 3 at 3.44 and 1 at 3.48 Å) [InI₆ trigonal prism]", "I1": "3 Mg (1 at 2.96 and 2 at 3.01 Å) and 1 In at 3.48 Å", "I2": "2 Mg at 2.87 Å (90° apart) and 1 In at 3.44 Å", "I3": "2 Mg at 2.89 and 2.93 Å (96° apart) and 2 In at 3.42 and 3.44 Å"}, "lowest_mixture_of_other_formulas": [{"formula": "MgI2", "space_group": "P-3m1", "share_of_atoms": 0.692, "formation_energy_eV_per_atom": -1.223, "structure_is_from": "the Materials Project"}, {"formula": "InI", "space_group": "Cmcm", "share_of_atoms": 0.308, "formation_energy_eV_per_atom": -0.522, "structure_is_from": "the Materials Project"}], "energy_above_that_mixture_meV_per_atom": 65}, "structure": {"cell": {"a": 16.737, "b": 8.449, "c": 7.424, "beta": 107.08}, "sites": [["Mg", "2a", 0, 0, 0], ["Mg", "4h", 0, 0.26, 0.5], ["In", "4i", 0.2552, 0, 0.8345], ["I", "4i", 0.1026, 0, 0.3994], ["I", "4i", 0.3895, 0, 0.562], ["I", "8j", 0.1002, 0.2428, 0.8966]], "relaxed_in": "r²SCAN+rVV10", "before_relaxation": {"source": "a calculated one from the Alexandria database", "space_group": "C2/m", "cell": {"a": 17.02, "b": 8.637, "c": 7.542, "beta": 107.16}, "sites": [["Mg", "2a", 0, 0, 0], ["Mg", "4h", 0, 0.259, 0.5], ["In", "4i", 0.2585, 0, 0.8346], ["I", "4i", 0.1003, 0, 0.3994], ["I", "4i", 0.3926, 0, 0.5624], ["I", "8j", 0.1003, 0.2375, 0.8938]]}}, "notes_on_the_results": {"notes": ["Through its 6 I, Mg1 shares edges with 4 Mg and 2 In, and corners with 6 In. Through its 6 I, Mg2 shares edges with 4 Mg and 2 In, and corners with 4 In. Through its 6 I, In shares edges with 3 Mg and 2 In, and corners with 7 Mg.", "No moments survive from a start with parallel spins.", "The band gap is indirect, from a point near k = (1, 0.25, 0) to the zone-boundary point k = (1, 0, 0). At their nearest, the two edges' k-points lie 0.19 Å⁻¹ apart. The least direct gap lies at the zone-boundary point k = (1, 0, 0). Here k is in the reciprocal axes of the conventional cell."], "on_the_method": {"known_error": "On compounds with a large volume per atom in our tests, it missed measured formation enthalpies by 0.06 eV per atom and volumes by 1.7% on average. Its competing phases and elements may have used any of our builds. Put on one zero, their energies agreed within 0.13 meV per atom in nine of ten, but about one magnetic run in fifty ended in another state."}}, "run_times": {"relaxation_and_ground_state": ["The learned potential PET-MAD, first guess at the structure, which DFT may not use (13 atoms): 8 s on 4 vCPUs (AMD EPYC).", "Our DFT code, r²SCAN+rVV10 single point, 2 runs (13 atoms): 12 s (16 k-points) and 50 s (24 k-points, spin-polarised) on 4 vCPUs (Intel Xeon).", "Our DFT code, r²SCAN+rVV10 relaxation, 2 runs (13 atoms): 8 s (80 k-points, 2 steps) and 23 s (24 k-points, 7 steps) on 16 vCPUs.", "Our DFT code, r²SCAN+rVV10 single point with band energies, 2 runs (13 atoms, 24 k-points): 13 s (bands at 65 k-points) and 19 s (bands at 32 k-points) on 16 vCPUs.", "Our DFT code, r²SCAN+rVV10+SOC single point with band energies, 2 runs (13 atoms, 16 k-points): 32 s (bands at 11 k-points) and 42 s (with a search for the band edges over many further k-points) on 16 vCPUs (Intel Xeon).", "Together these used 41 vCPU-minutes."]}}